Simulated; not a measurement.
{"formula": "Ni2InP", "space_group": "Pmmn", "property": "optical response and colour of a metal", "method": {"name": "r²SCAN", "program": "dft", "known_error": "In our tests on 21 metals, its reflectance near 633 nm missed the measured one by 4 percentage points in the median, but by 19 to 28 in copper, TiN and AuAl₂, and in an earlier test by 38 in VN."}, "notes": ["The spectrum is that of independent particles, without local fields or spin–orbit coupling. The free electrons' damping isn't calculated, but taken as 0.1 eV. The transitions between bands are smeared by 0.1 eV, and their lifetimes, which would smooth peaks and dips, are left out.", "A reflectance is a flat surface's at normal incidence, and the colour is that of its mirror reflection in daylight. They and ε are means over polarisations. The film is free-standing and has that mean ε, and the sunlight is AM1.5G. The sphere is far smaller than the wavelength, and a value for a range is a mean over photon energy.", "The lowest plasmon is taken as the first energy at which ε₁ rises through zero with an ε₂ under 2, or under 5 if that zero is sharp. The strongest peak of energy loss can lie far higher. Over 8 eV ε₁ often grazes zero, so the plasmon can be many eV wide, and another zero could have counted. Its energy hasn't been tested against measurement."], "structure": {"origin_choice": 2, "cell": {"a": 3.538, "b": 5.306, "c": 6.138}, "sites": [["Ni", "4e", 0.25, 0.0103, 0.1801], ["In", "2a", 0.25, 0.25, 0.5753], ["P", "2b", 0.25, 0.75, 0.9006]], "relaxed_in": "r²SCAN", "starting_structure": "a calculated one from the Open Quantum Materials Database"}, "values": {"unscreened_plasma_energy_of_free_electrons_eV": 4.89, "least_unscreened_plasma_energy_over_polarisations_eV": 3.54, "polarisation_of_plasmon_and_onset": "along a", "lowest_plasmon_eV": 17.48, "interband_onset_eV": null, "reflectance_percent": {"450 nm": 49, "550 nm": 55, "633 nm": 55, "650 nm": 55}, "permittivity_at_633_nm": {"ε1": 1.3, "ε2": 20}, "interband_ε2": {"0.5 eV": 41, "0.75 eV": 46, "1 eV": 32, "1.25 eV": 20, "1.5 eV": 18, "2 eV": 20, "3 eV": 13, "5 eV": 9.0}, "colour_CIELAB": {"L*": 79, "a*": -2, "b*": 5, "C*": 5}, "sunlight_absorbed_by_an_opaque_piece_percent": 41, "daylight_through_a_10_nm_film_percent": 24, "width_of_hyperbolic_range_eV": 0.0, "absorption_of_a_small_sphere_in_water_um2_per_um3": {"400 to 700 nm": 16, "700 to 1350 nm": 5.7}, "mean_interband_ε2_from_800_to_2500_nm": 31}, "ground_state": {"method": "r²SCAN", "program": "dft", "energy_above_hull_meV_per_atom": 0, "magnetic_order": "none"}, "notes_on_the_results": {"notes": ["The free electrons' plasma energy is 4.89 eV (6.2 along a, 4.6 along b and 3.5 along c). The plasmon is given for light polarised along a, where the crystal conducts best. That polarisation's ε₁ first rises through zero at 2.56 eV, but with an ε₂ of 12 that is too damped to count as a plasmon. The lowest zero that is sharp, or has little loss, is the plasmon at 17.48 eV.", "For light polarised along a, the ε₂ of the transitions between bands is already over 1 at 0.3 eV, the lowest energy that is looked at, so no onset is given. A clear window, in which it stays under 1 just above the plasmon, is looked for only where the plasmon lies under 5 eV.", "At 633 nm, by axis, ε is −4.9 + 12i along a, 13 + 18i along b and −4.3 + 30i along c. Depending on the polarisation, it reflects 56% along a, 47% along b and 63% along c, a contrast of 16 points.", "The absorption of a small sphere of it in water has no strong, clear peak between 0.5 and 5 eV, but rises to 59 μm² per μm³ by 5 eV. The sphere's plasmon needs ε₁ near −3.5 and a small ε₂.", "From 1.24 eV to 4.61 eV, ε₁ is negative for one polarisation and positive for another, and that is the widest of several such stretches. But to count as hyperbolic it has to be larger in size than ε₂ in both, and no such range is 0.05 eV wide. Within that stretch it comes nearest at 1.64 eV, where ε is −12 + 14i along a, 10 + 11i along b and 2.5 + 32i along c."]}, "run_times": {"this_property": ["r²SCAN single point with independent-particle optics (8 atoms, 504 k-points, 56 empty bands, k·p interpolation between the k-points): 26 min on 4 vCPUs (AMD EPYC)."]}}